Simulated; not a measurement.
{"formula": "ZrTaMn4", "space_group": "R3m", "property": "magnetocrystalline anisotropy and orbital moments", "method": {"name": "r²SCAN with spin–orbit coupling, in the projected form, by second variation, summed by tetrahedra, without the spins' canting", "program": "dft", "known_error": "On 20 ferromagnetic metals in our tests, given their measured structures and orders, it had the measured easy direction for 16 and the anisotropy constant within a factor of two for 10, but another order can reverse its sign. r²SCAN has no unique form for spins that can tilt. On 60 random magnets with small cells, in the DFT code but with smearing, older PAW data and coarser k-meshes, the spin–orbit part in its multicollinear form, which we trust less, differed from the projected form's by a median of 21%, and had the other sign for 6."}, "notes": ["With so heavy an element, second variation can be a third off a self-consistent result.", "The remaining notes are on the crystal's structure and ground state.", "r²SCAN can give a metal moments that are too large, or that the real one lacks, and can choose the wrong order.", "r²SCAN's large moments on Mn made several metals' volumes over 5% too large in our tests."], "structure": {"cell": {"a": 5.161, "c": 12.023}, "sites": [["Zr", "3a", 0, 0, 0], ["Ta", "3a", 0, 0, 0.2536], ["Mn", "3a", 0, 0, 0.6268], ["Mn", "9b", 0.1662, 0.8338, 0.4605]], "relaxed_in": "r²SCAN", "starting_structure": "a calculated one from the Alexandria database"}, "values": {"anisotropy_constant_MJ_per_m3": -1.48, "anisotropy_energy_meV_per_magnetic_atom": -0.21, "easy_plane_at_right_angles_to": "c", "direction_is_clear_of_the_k_point_error": true, "field_that_turns_it_out_of_the_plane_T": 6.4, "spin_magnetisation_T": 0.58, "orbital_moments_μB": {"spins along c": {"Zr": -0.027, "Ta": -0.018, "Mn1": 0.008, "Mn2": 0.0}, "spins along a": {"Zr": -0.037, "Ta": -0.022, "Mn1": -0.003, "Mn2": 0.003}}}, "ground_state": {"method": "r²SCAN", "program": "dft", "energy_above_hull_meV_per_atom": 68, "magnetic_order": "ferrimagnetic"}, "notes_on_the_results": {"notes": ["In the calculated order, spins are opposed in all of the Mn1–Mn2 pairs at 2.50 Å and in none of the Mn2–Mn2 pairs at 2.58 Å. An element's sites are numbered as they come in the structure. The real crystal's pattern can be another.", "Spin–orbit coupling is added to the collinear state by second variation. In r²SCAN the spin moments within atomic spheres are Zr −0.42, Ta −0.69, Mn1 −2.90, Mn2 3.04 μB. The magnetic atoms are taken to be those of Mn1 and Mn2.", "The spins lie in the plane at right angles to c. Along c they cost 0.214 meV per magnetic atom more, so K = −1.48 MJ/m³, to within about 0.12 from the k-points and how they are summed.", "In meV per magnetic atom, the energy along a less that along c is made of −0.109 from spin–orbit coupling in second variation with smearing, +0.016 from removing the smearing and −0.121 from the dipolar fields between the atoms (without a sample's shape). Half the change in each element's spin–orbit energy is Zr −0.087, Ta +0.096, Mn −0.122. That splits what two elements cause together equally between them, and would add up to the first part if second order were exact.", "Orbital moments are means over a site's atoms, projected on orthogonalised (Löwdin) atomic orbitals, in second variation, and positive where parallel to the atom's spin.", "As a magnet it has no easy axis, and so no magnetic hardness.", "The dipolar part is summed over the spin density of the run without spin–orbit coupling. It leaves out each atom's field on itself, taking an atom to be all the points that lie nearest to it.", "In its projected form, r²SCAN sees the spin density only along the direction that is being tested, so a tilt of the spins away from that direction has no exchange field. Symmetry lets the spins cant when they lie along some of these directions. The projected form leaves out the energy of that canting, which can exceed the whole anisotropy, and reverse its sign.", "The finest k-mesh has 3,456 points. The directions' energies are summed on it by tetrahedra, which have no smearing but converge more slowly with the k-mesh. The density, the spin and orbital moments and the elements' shares have a Gaussian smearing of 0.1 eV. The PAW data and the cutoff, of 528 eV, are the defaults of the DFT code.", "The anisotropy is for 0 K, and includes the dipolar energy. We haven't tested the orbital moments against measurements. The anisotropy belongs to the distorted crystal, and can be quite different in space group F-43m, with which the relaxation began.", "The remaining notes are on the crystal's structure and ground state.", "The crystal's relaxation began in space group F-43m with 6 atoms in the primitive cell, and didn't keep that symmetry."]}, "run_times": {"this_property": ["r²SCAN single point (6 atoms, 432 k-points, spin-polarised): 36 s on 4 vCPUs (Intel Xeon).", "NumPy and SciPy, dipolar sum over the spin density: 5 s on 4 vCPUs (Intel Xeon).", "r²SCAN single point with force-theorem magnetic anisotropy, continued from the converged state (6 atoms, 432 k-points, 3,456-point k-mesh for the non-self-consistent bands, spin-polarised): 5.3 min on 4 vCPUs (Intel Xeon).", "Together these used 24 vCPU-minutes."]}}